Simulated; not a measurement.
{"formula": "LiFe(SeO4)Cl", "space_group": "P2_1/m", "property": "band gap", "method": {"name": "HSE06, without phonons or spin–orbit coupling", "program": "dft", "known_error": "In our tests on 44 magnetic insulators of 3d metals, HSE06 missed the measured gap, mostly an edge of absorption, by 0.7 eV on average, and was usually too wide."}, "notes": ["Whether the gap is direct is judged in the zone of the magnetic cell, which is twice as large as the crystal's primitive cell and folds its bands.", "Excitations within a partly filled d shell can absorb light far below this gap.", "The remaining notes are on the crystal's structure and ground state.", "r²SCAN+U can choose the wrong magnetic order, or give one to a crystal that really has none."], "structure": {"cell": {"a": 4.991, "b": 6.813, "c": 6.73, "beta": 91.08}, "sites": [["Li", "2a", 0, 0, 0], ["Fe", "2e", 0.3576, 0.25, 0.2635], ["Se", "2e", 0.5027, 0.25, 0.7658], ["Cl", "2e", 0.8421, 0.25, 0.242], ["O", "2e", 0.2774, 0.25, 0.9459], ["O", "2e", 0.3262, 0.25, 0.5592], ["O", "4f", 0.3016, 0.5562, 0.2142]], "relaxed_in": "r²SCAN+U (U = 2.5 eV on Fe)", "starting_structure": "a calculated one from the Open Quantum Materials Database"}, "values": {"band_gap_eV": 3.34, "gap_type": "indirect, but nearly direct", "least_direct_gap_eV": 3.36, "sizes_of_the_largest_moments_within_atomic_spheres_μB": {"Fe": 3.4}}, "ground_state": {"method": "r²SCAN+U", "program": "dft", "energy_above_hull_meV_per_atom": 67, "band_gap_eV": 2.7, "magnetic_order": "antiferromagnetic"}, "run_times": {"this_property": ["HSE06 single point with band energies (32 atoms, 3×3×3 k-mesh, bands at 7 k-points, spin-polarised): 1.8 min on 32 vCPUs (Intel Xeon)."]}}